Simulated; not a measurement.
{"formula": "ZnAl5", "space_group": "Cm", "property": "plasma frequency and Fermi velocity", "method": {"name": "r²SCAN", "program": "The DFT code and BoltzTraP2 26.3.1", "known_error": "In our tests on 28 metals, its plasma frequencies missed the measured ones by 13% in the median and were mostly too high, most of all in the magnets Fe and FeSn, at 1.7 and 2.6 times the measured."}, "notes": ["BoltzTraP2 interpolated the bands from 4606 irreducible k-points. The sums over the Fermi surface are at 300 K, without spin–orbit coupling. The plasma frequency is Drude's, unscreened. All electrons are taken to have one mean free path λ, which isn't calculated. Correlations that make electrons heavier are left out."], "caution": "The crystal's structure or ground state is in some doubt; see the notes after the results.", "structure": {"cell": {"a": 10.519, "b": 2.803, "c": 6.715, "beta": 106.49}, "sites": [["Zn", "2a", 0, 0, 0], ["Al", "2a", 0.0558, 0, 0.6094], ["Al", "2a", 0.3347, 0, 0.6682], ["Al", "2a", 0.3887, 0, 0.2751], ["Al", "2a", 0.6664, 0, 0.3305], ["Al", "2a", 0.721, 0, 0.9427]], "relaxed_in": "r²SCAN", "starting_structure": "a calculated one from the Alexandria database"}, "values": {"plasma_frequency_eV": 11.1, "rms_fermi_velocity_1e5_m_per_s": 14.2, "resistivity_times_mean_free_path_1e-16_ohm_m2": 5.94, "lowest_plasma_frequency_eV": 10.5, "highest_plasma_frequency_eV": 11.7, "resistivity_times_mean_free_path_along_best_axis_1e-16_ohm_m2": 5.45, "resistivity_times_mean_free_path_along_worst_axis_1e-16_ohm_m2": 6.48}, "ground_state": {"method": "r²SCAN", "program": "dft", "energy_above_hull_meV_per_atom": 60, "magnetic_order": "none"}, "notes_on_the_results": {"notes": ["The plasma frequency is 11.70 eV at 3° from [10−1], 11.07 at 24° from the normal to the ab plane and 10.50 along b, with a root mean square of 11.10. On their own k-mesh, these sums have 0.37 states per eV and atom at the Fermi level.", "The resistivity times λ is 5.45 × 10⁻¹⁶ Ω m² at 3° from [10−1], 6.00 at 25° from the normal to the ab plane and 6.48 along b, with a harmonic mean of 5.94.", "The remaining notes are on the crystal's structure and ground state.", "Another structure of this formula, one from Alexandria in space group P4/mmm, lies 44 meV per atom below the crystal."]}, "run_times": {"this_property": ["r²SCAN single point with band energies, 9 runs (6 atoms, 480 k-points): from 9 s (bands at 257 k-points) to 25 s (bands at 1,535 k-points) on 16 vCPUs, summing to 2.2 min.", "BoltzTraP2, band interpolation and Boltzmann transport, 3 runs (6 atoms): from 8 s (6 bands, 257 irreducible k-points) to 19 s (7 bands, 1,828 irreducible k-points) on 4 vCPUs (AMD EPYC), summing to 37 s.", "BoltzTraP2, band interpolation and Boltzmann transport (6 atoms, 7 bands, 4,606 irreducible k-points): 47 s on 32 vCPUs (AMD EPYC).", "Together these used 62 vCPU-minutes."]}}